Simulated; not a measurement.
{"formula": "RbK4I5", "space_group": "I4/mmm", "property": "relaxed structure and formation energy", "method": {"name": "r²SCAN+rVV10", "program": "our DFT code"}, "notes": ["A learned potential took the relaxation's first steps, and DFT finished it. No distortion of lower symmetry was looked for, except any that an order of spins or orbitals brings, so the crystal may be unstable against one.", "The values with spin–orbit coupling rest on a further run, with no atom moved. All the others leave it out. In our tests on six compounds, our DFT code and VASP differed by 0.01 eV per atom on average in the coupling's effect on the formation energy.", "The hull is built from a list of measured and predicted phases of these elements, in the same method. Most of those were relaxed by a learned potential and then loosely by DFT, which in a few left the potential's cell as it was.", "A label such as K1 counts that element's sites, in the structure's order.", "The formation energy is relative to bcc Rb, bcc K and solid I₂.", "The gap of a halide in r²SCAN+rVV10 is typically 25 to 35% too narrow, by our tests.", "With spin–orbit coupling a gap in r²SCAN+rVV10 is usually too narrow, so it needn't be nearer the real one than the gap without."], "values": {"formation_energy_eV_per_atom": -1.694, "energy_above_hull_meV_per_atom": 3, "cohesive_energy_eV_per_atom": 2.87, "band_gap_eV": 4.53, "gap_is_direct": true, "least_direct_gap_eV": 4.53, "density_g_per_cm3": 3.29, "volume_Å3_per_atom": 44.21, "magnetic_order": "none", "formation_energy_with_spin_orbit_eV_per_atom": -1.679, "band_gap_with_spin_orbit_eV": 4.21, "least_direct_gap_with_spin_orbit_eV": 4.21, "dimensions_of_bonding": 3, "is_polar": false, "nearest_neighbours_Å": {"K–I": 3.49, "Rb–I": 3.54}, "neighbours": {"Rb": "6 I (4 at 3.54 and 2 at 3.61 Å) [RbI₆ octahedron]", "K1": "6 I (1 at 3.49, 1 at 3.50 and 4 at 3.54 Å) [KI₆ octahedron]", "K2": "6 I (1 at 3.51, 4 at 3.54 and 1 at 3.56 Å) [KI₆ octahedron]", "I1": "4 Rb at 3.54 Å and 2 K at 3.56 Å", "I2": "5 K (1 at 3.49 and 4 at 3.54 Å) and 1 Rb at 3.61 Å", "I3": "6 K (1 at 3.50, 1 at 3.51 and 4 at 3.54 Å)"}, "lowest_mixture_of_other_formulas": [{"formula": "KI", "space_group": "Fm-3m", "share_of_atoms": 0.8, "formation_energy_eV_per_atom": -1.693, "structure_is_from": "the Materials Project"}, {"formula": "RbI", "space_group": "Fm-3m", "share_of_atoms": 0.2, "formation_energy_eV_per_atom": -1.71, "structure_is_from": "the Materials Project"}], "energy_above_that_mixture_meV_per_atom": 3}, "structure": {"cell": {"a": 5.003, "c": 35.323}, "sites": [["Rb", "2a", 0, 0, 0], ["K", "4e", 0, 0, 0.2009], ["K", "4e", 0, 0, 0.3992], ["I", "2b", 0, 0, 0.5], ["I", "4e", 0, 0, 0.1022], ["I", "4e", 0, 0, 0.2999]], "relaxed_in": "r²SCAN+rVV10", "before_relaxation": {"source": "a calculated one from the Alexandria database", "space_group": "I4/mmm", "cell": {"a": 5.111, "c": 36.116}, "sites": [["Rb", "2a", 0, 0, 0], ["K", "4e", 0, 0, 0.2007], ["K", "4e", 0, 0, 0.3989], ["I", "2b", 0, 0, 0.5], ["I", "4e", 0, 0, 0.1024], ["I", "4e", 0, 0, 0.2995]]}}, "notes_on_the_results": {"notes": ["Another structure of this formula, one from Alexandria in space group Immm, lies 1 meV per atom below the crystal, which counts as a tie, and its volume is about 2% larger.", "No moments survive from a start with parallel spins.", "The band gap is direct, at Γ."], "on_the_method": {"known_error": "On compounds with a large volume per atom in our tests, it missed measured formation enthalpies by 0.06 eV per atom and volumes by 1.7% on average. Its competing phases and elements may have used any of our builds. Put on one zero, their energies agreed within 0.13 meV per atom in nine of ten, but about one magnetic run in fifty ended in another state."}}, "run_times": {"relaxation_and_ground_state": ["The learned potential PET-MAD, first guess at the structure, which DFT may not use (10 atoms): 9 s on 4 vCPUs (AMD EPYC).", "Our DFT code, r²SCAN+rVV10 single point, 2 runs (10 atoms, 25 k-points): 17 s and 24 s (spin-polarised) on 4 vCPUs (Intel Xeon).", "Our DFT code, r²SCAN+rVV10 relaxation (10 atoms, 25 k-points, 5 steps): 26 s on 4 vCPUs (Intel Xeon).", "Our DFT code, r²SCAN+rVV10 relaxation (10 atoms, 128 k-points, 2 steps): 13 s on 16 vCPUs (Intel Xeon).", "Our DFT code, r²SCAN+rVV10 single point with band energies, 2 runs (10 atoms, 25 k-points): 10 s (bands at 3 k-points) and 43 s (bands at 29 k-points) on 4 vCPUs (Intel Xeon).", "Our DFT code, r²SCAN+rVV10+SOC single point with band energies, 2 runs (10 atoms, 25 k-points): 5 s (bands at 8 k-points) and 13 s (with a search for the band edges over many further k-points) on 16 vCPUs.", "Together these used 17 vCPU-minutes."]}}